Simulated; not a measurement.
{"subject": "Diffusion of Ni along the Σ9 (111)/(-1-15)[1-10] asymmetric tilt boundary of Cu (fcc)", "series": ["Solutes and the host's own atoms diffusing along the Σ9 (111)/(-1-15)[1-10] asymmetric tilt boundary of Cu (fcc), in which the moving element changes", "Diffusion of Ni along grain boundaries of Cu (fcc), in which the boundary changes", "Diffusion of Ni along the Σ9 (111)/(-1-15)[1-10] asymmetric tilt boundary of metals, in which the host changes"], "method": "Plane-wave PAW r²SCAN, at a cutoff of 480 eV, with no spin–orbit coupling, zero-point energy, tunnelling or entropy. The periodic cell has 216 sites and one defect, 7.6 Å from its images. Its size is fixed, as are the atoms at its second boundary, 13.3 Å away on one side and 11.8 Å on the other side. The perfect crystal's cell has 108 sites, and meshes that are about as dense. A learned potential proposed the defect's forms and the hops between them, some of several atoms at once, within about 4.5 Å of the boundary. An optimiser of ours then relaxed on r²SCAN's forces the forms that might be lowest, and the forms and saddles of the lowest routes, aiming at 0.03 eV/Å, on 3 k-points and with a Gaussian smearing of 0.25 eV. It passed by those of the host's hops that the potential, corrected by the case's DFT results, put about 0.3 eV or more under their route's top. For some lesser hop it found only a path that stays under the route's top, and no saddle. Hops in which atoms pass from site to site in a ring round the cell were left out. Each relaxed hop was traced from end to end, in steps that move no atom by more than about 1 Å, so a short one may have no points but its ends and its top. No frequencies were calculated. Each energy is a single point on 24 k-points, with a search for lower electronic states, extrapolated from a smearing of 0.15 eV. There the program solves a few k-points and interpolates to the rest, and the search's trials take a coarser mesh. The other methods are such single points on r²SCAN's deciding structures, on 24 k-points, scaled to their own volume of Cu: PBEsol (360 eV, lengths × 0.9964) and RPBE (360 eV, lengths × 1.0269). Lengths, charges and moments are r²SCAN's. A route is a chain of hops that carries Ni on without end, at least partly along the named direction, and its migration barrier is its highest point over that defect's lowest form. A guest and its vacancy or extra atom travel together, within about half the cell's width, so routes on which they part are left out. Each activation energy counts from the lowest state in its own cell, so where the boundary binds the mover it can have a higher one than the crystal and still carry more. An activation energy adds the cost of forming that defect from the lowest state of Ni in the same cell, with the host's atoms taken from or given to the perfect crystal.", "known_errors": "In random cases without a gap, a second search, twice as hard and on another potential, changed the easiest direction's value by 0.03 eV on average (2% of the mean value), and by over 0.1 eV in 4 of 32, and the other direction's by 0.02 eV on average (1% of the mean value), and by over 0.1 eV in 3 of 32. In tests, mostly of metals' grain boundaries, a new search in a cell of about twice the area changed the easiest direction's value by 0.15 eV on average (8% of the mean value), and by over 0.1 eV in 7 of 12, and the other direction's by 0.13 eV on average (6% of the mean value), and by over 0.1 eV in 3 of 11. One ordered boundary or interface at 0 K isn't a real one, which is more disordered and has many routes.", "lab_check": "This sort missed its lab check, of activation energies in metals. Differences between guests in one metal were off by 0.41 eV, or 148% of their measured size. Differences between metals' self-diffusion were off by 0.50 eV, or 54% of their measured size. Most guests' measurements are of the triple product, which includes segregation, and were compared with the route's top over the guest in the perfect crystal. The median of three of our higher-energy boundaries stood for a polycrystal. Each was taken in its easiest direction, though a real polycrystal needs the harder ones too.", "clean_boundary": {"method": "r²SCAN", "crystal": "fcc", "sigma": 9, "disorientation_deg": 38.94, "energy_J_m2": 0.731, "excess_volume_A": 0.14, "work_of_separation_J_m2": 2.71, "roomiest_hole_radius_A": 1.91, "roomiest_hole_radius_in_the_bulk_A": 1.79, "repeat_in_coincidence_cells": 2, "found_by": "A search of 11,649 trials on interatomic potentials, ranked by the learned PET-MAD, varied the grains' slide, the boundary's number of atoms and its repeat, at the crystal's composition. r²SCAN relaxed the lowest candidates, and this is the lowest of those that ended soundly, or the simplest that ties with it. Another form lies within 3% of its energy. A candidate whose thin grains transformed to their middles fell lower, so this form is metastable in this cell."}, "doubts": ["Some of these results are doubtful; see the notes after them."], "in_the_perfect_crystal": [{"defect": "Ni on a site", "searched": {"PET-MAD": {"starts": 5, "forms": 1}, "r²SCAN": {"forms": 1}}, "forms": [{"form": "A", "Ni": {"neighbours_A": {"Cu": [2.51, 2.51, 2.51, 2.51, 2.52, 2.52, 2.52, 2.52, 2.52, 2.52, 2.52, 2.52]}, "next_atom_beyond_those_A": 3.57, "Voronoi_volume_A3": 11.3, "from_the_nearest_Cu_site_A": 0.0, "Bader_charge_e": -0.08, "moment_muB": -0.0}, "over_the_lowest_form_eV": {"r²SCAN": 0.0}}], "lowest_form_over_the_lowest_state_of_Ni_here_eV": {"r²SCAN": 0.0, "PBEsol": 0.0, "RPBE": 0.0}}, {"defect": "Ni in place of Cu, with one Cu vacancy", "searched": {"PET-MAD": {"starts": 20, "forms": 6, "paths": 10}, "r²SCAN": {"forms": 6, "paths": 2}}, "forms": [{"form": "A", "Ni": {"neighbours_A": {"Cu": [2.51, 2.51, 2.51, 2.51, 2.51, 2.51, 2.51, 2.51, 2.52, 2.52, 2.52, 2.52]}, "next_atom_beyond_those_A": 3.57, "Voronoi_volume_A3": 11.2, "from_the_nearest_Cu_site_A": 0.01, "Bader_charge_e": -0.09, "moment_muB": 0.0}, "emptiest_Cu_site_before_it_was_emptied": {"neighbours_A": {"Cu": [2.53, 2.53, 2.53, 2.53, 2.53, 2.53, 2.53, 2.53, 2.53, 2.53, 2.53, 2.53]}, "next_atom_beyond_those_A": 3.58, "Voronoi_volume_A3": 11.4}, "nearest_atom_to_that_site_now_A": 2.49, "Ni_to_that_A": 3.57, "over_the_lowest_form_eV": {"r²SCAN": 0.0}}, {"form": "B", "Ni": {"neighbours_A": {"Cu": [2.51, 2.51, 2.51, 2.51, 2.51, 2.51, 2.52, 2.52, 2.52, 2.52, 2.52, 2.54]}, "next_atom_beyond_those_A": 3.57, "Voronoi_volume_A3": 11.3, "from_the_nearest_Cu_site_A": 0.0, "Bader_charge_e": -0.08, "moment_muB": 0.0}, "emptiest_Cu_site_before_it_was_emptied": {"neighbours_A": {"Cu": [2.53, 2.53, 2.53, 2.53, 2.53, 2.53, 2.53, 2.53, 2.53, 2.53, 2.53, 2.53]}, "next_atom_beyond_those_A": 3.58, "Voronoi_volume_A3": 11.4}, "nearest_atom_to_that_site_now_A": 2.49, "Ni_to_that_A": 5.06, "over_the_lowest_form_eV": {"r²SCAN": 0.04}}, {"form": "C", "Ni": {"neighbours_A": {"Cu": [2.49, 2.49, 2.49, 2.49, 2.51, 2.51, 2.51, 2.51, 2.51, 2.51, 2.51]}, "next_atom_beyond_those_A": 3.56, "Voronoi_volume_A3": 11.9, "from_the_nearest_Cu_site_A": 0.0, "Bader_charge_e": -0.08, "moment_muB": -0.0}, "emptiest_Cu_site_before_it_was_emptied": {"neighbours_A": {"Cu": [2.53, 2.53, 2.53, 2.53, 2.53, 2.53, 2.53, 2.53, 2.53, 2.53, 2.53, 2.53]}, "next_atom_beyond_those_A": 3.58, "Voronoi_volume_A3": 11.4}, "nearest_atom_to_that_site_now_A": 2.48, "Ni_to_that_A": 2.53, "over_the_lowest_form_eV": {"r²SCAN": 0.09}}], "lowest_form_over_the_lowest_state_of_Ni_here_eV": {"r²SCAN": 1.14, "PBEsol": 1.24, "RPBE": 0.99}, "main_hops": [{"hop": 1, "between_forms": ["C", "C"], "atoms_that_move_A": [["Ni", 2.52]], "Ni_at_the_top": {"neighbours_A": {"Cu": [2.33, 2.33, 2.33, 2.33, 2.69, 2.7, 2.7, 2.7]}, "next_atom_beyond_those_A": 3.3, "Voronoi_volume_A3": 14.2, "Bader_charge_e": 0.02, "moment_muB": -0.0}, "top_over_its_two_ends_eV": {"r²SCAN": [1.05, 1.05]}, "top_over_the_lowest_form_eV": {"r²SCAN": 1.14}}], "lowest_route_in_any_direction": {"hops_in_a_repeat": 5, "repeat_A": 2.53, "highest_hop": 1, "migration_barrier_eV": {"r²SCAN": 1.14, "PBEsol": 1.14, "RPBE": 0.99}}}, {"defect": "Ni as an interstitial, or on a site beside an interstitial Cu atom", "not_calculated": "The learned potential put this defect's forms, and any routes that it found, over 1 eV above another's."}], "at_the_boundary": [{"defect": "Ni on a site", "searched": {"PET-MAD": {"starts": 42, "forms": 26}, "r²SCAN": {"forms": 25}}, "forms": [{"form": "A", "Ni": {"height_A": 3.65, "neighbours_A": {"Cu": [2.46, 2.46, 2.47, 2.47, 2.5, 2.51, 2.51, 2.52, 2.52, 2.53, 2.54, 2.54]}, "next_atom_beyond_those_A": 3.5, "Voronoi_volume_A3": 11.1, "from_the_nearest_Cu_site_A": 0.01, "Bader_charge_e": -0.08, "moment_muB": -0.0}, "over_the_lowest_form_eV": {"r²SCAN": 0.0}}, {"form": "B", "Ni": {"height_A": 0.35, "neighbours_A": {"Cu": [2.4, 2.4, 2.4, 2.41, 2.45, 2.45, 2.5, 2.51, 2.52, 2.52]}, "next_atom_beyond_those_A": 3.04, "Voronoi_volume_A3": 11.4, "from_the_nearest_Cu_site_A": 0.01, "Bader_charge_e": -0.1, "moment_muB": -0.0}, "over_the_lowest_form_eV": {"r²SCAN": 0.05}}], "lowest_form_over_the_lowest_state_of_Ni_here_eV": {"r²SCAN": 0.0, "PBEsol": 0.0, "RPBE": 0.0}}, {"defect": "Ni in place of Cu, with one Cu vacancy", "searched": {"PET-MAD": {"starts": 292, "forms": 303, "paths": 449}, "r²SCAN": {"forms": 44, "paths": 22, "further_tops_looked_at": 8}}, "forms": [{"form": "A", "Ni": {"height_A": 3.38, "neighbours_A": {"Cu": [2.4, 2.41, 2.41, 2.49, 2.49, 2.53, 2.53, 2.57, 2.57, 2.64, 2.64, 2.74]}, "next_atom_beyond_those_A": 3.19, "Voronoi_volume_A3": 11.4, "from_the_nearest_Cu_site_A": 0.04, "Bader_charge_e": -0.06, "moment_muB": -0.0}, "emptiest_Cu_site_before_it_was_emptied": {"height_A": 2.35, "neighbours_A": {"Cu": [2.41, 2.41, 2.43, 2.43, 2.44, 2.46, 2.46, 2.47, 2.53, 2.53, 2.76]}, "next_atom_beyond_those_A": 3.29, "Voronoi_volume_A3": 11.2}, "nearest_atom_to_that_site_now_A": 2.26, "Ni_to_that_A": 4.31, "over_the_lowest_form_eV": {"r²SCAN": 0.0}}, {"form": "B", "Ni": {"height_A": 2.83, "neighbours_A": {"Cu": [2.38, 2.41, 2.43, 2.47, 2.5, 2.51, 2.52, 2.53, 2.53, 2.53, 2.54]}, "next_atom_beyond_those_A": 3.47, "Voronoi_volume_A3": 11.3, "from_the_nearest_Cu_site_A": 0.04, "Bader_charge_e": -0.09, "moment_muB": 0.0}, "emptiest_Cu_site_before_it_was_emptied": {"height_A": 2.35, "neighbours_A": {"Cu": [2.41, 2.41, 2.43, 2.43, 2.44, 2.46, 2.46, 2.47, 2.53, 2.53, 2.76]}, "next_atom_beyond_those_A": 3.29, "Voronoi_volume_A3": 11.2}, "nearest_atom_to_that_site_now_A": 2.26, "Ni_to_that_A": 3.51, "over_the_lowest_form_eV": {"r²SCAN": 0.01}}, {"form": "C", "Ni": {"height_A": 3.32, "neighbours_A": {"Cu": [2.37, 2.43, 2.44, 2.53, 2.55, 2.56, 2.56, 2.57, 2.61, 2.65, 2.66, 3.02]}, "next_atom_beyond_those_A": 3.5, "Voronoi_volume_A3": 12.3, "from_the_nearest_Cu_site_A": 0.11, "Bader_charge_e": -0.05, "moment_muB": 0.0}, "emptiest_Cu_site_before_it_was_emptied": {"height_A": 2.35, "neighbours_A": {"Cu": [2.41, 2.41, 2.43, 2.43, 2.44, 2.46, 2.46, 2.47, 2.53, 2.53, 2.76]}, "next_atom_beyond_those_A": 3.29, "Voronoi_volume_A3": 11.2}, "nearest_atom_to_that_site_now_A": 2.26, "Ni_to_that_A": 2.33, "over_the_lowest_form_eV": {"r²SCAN": 0.08}}, {"form": "D", "Ni": {"height_A": 3.15, "neighbours_A": {"Cu": [2.42, 2.43, 2.45, 2.55, 2.61, 2.61, 2.62, 2.63, 2.66, 2.74, 2.76, 2.8]}, "next_atom_beyond_those_A": 3.5, "Voronoi_volume_A3": 12.7, "from_the_nearest_Cu_site_A": 0.09, "Bader_charge_e": -0.04, "moment_muB": -0.0}, "emptiest_Cu_site_before_it_was_emptied": {"height_A": 2.2, "neighbours_A": {"Cu": [2.41, 2.41, 2.45, 2.46, 2.46, 2.47, 2.47, 2.53, 2.53, 2.54, 2.54]}, "next_atom_beyond_those_A": 3.13, "Voronoi_volume_A3": 11.1}, "nearest_atom_to_that_site_now_A": 2.25, "Ni_to_that_A": 2.4, "over_the_lowest_form_eV": {"r²SCAN": 0.25}}, {"form": "E", "Ni": {"height_A": 0.7, "neighbours_A": {"Cu": [2.36, 2.42, 2.47, 2.51, 2.51, 2.51, 2.51, 2.52, 2.53, 2.59, 2.61]}, "next_atom_beyond_those_A": 3.46, "Voronoi_volume_A3": 11.5, "from_the_nearest_Cu_site_A": 0.02, "Bader_charge_e": -0.1, "moment_muB": 0.0}, "emptiest_Cu_site_before_it_was_emptied": {"height_A": 1.55, "neighbours_A": {"Cu": [2.4, 2.47, 2.47, 2.52, 2.52, 2.53, 2.53, 2.53, 2.56, 2.57, 2.57]}, "next_atom_beyond_those_A": 3.41, "Voronoi_volume_A3": 11.8}, "nearest_atom_to_that_site_now_A": 2.2, "Ni_to_that_A": 3.48, "over_the_lowest_form_eV": {"r²SCAN": 0.26}}, {"form": "F", "Ni": {"height_A": 0.71, "neighbours_A": {"Cu": [2.37, 2.4, 2.47, 2.47, 2.49, 2.51, 2.52, 2.59, 2.59, 2.6]}, "next_atom_beyond_those_A": 3.33, "Voronoi_volume_A3": 12.6, "from_the_nearest_Cu_site_A": 0.05, "Bader_charge_e": -0.05, "moment_muB": -0.0}, "emptiest_Cu_site_before_it_was_emptied": {"height_A": 0.7, "neighbours_A": {"Cu": [2.4, 2.43, 2.52, 2.53, 2.53, 2.53, 2.53, 2.54, 2.54, 2.6, 2.6]}, "next_atom_beyond_those_A": 3.49, "Voronoi_volume_A3": 11.8}, "nearest_atom_to_that_site_now_A": 2.18, "Ni_to_that_A": 2.48, "over_the_lowest_form_eV": {"r²SCAN": 0.36}}, {"form": "G", "Ni": {"height_A": 0.58, "neighbours_A": {"Cu": [2.44, 2.44, 2.52, 2.52, 2.54, 2.54, 2.54, 2.54, 2.58, 2.58]}, "next_atom_beyond_those_A": 3.35, "Voronoi_volume_A3": 13.3, "from_the_nearest_Cu_site_A": 0.14, "Bader_charge_e": -0.04, "moment_muB": 0.0}, "emptiest_Cu_site_before_it_was_emptied": {"height_A": 1.55, "neighbours_A": {"Cu": [2.4, 2.47, 2.47, 2.52, 2.52, 2.53, 2.53, 2.53, 2.56, 2.57, 2.57]}, "next_atom_beyond_those_A": 3.41, "Voronoi_volume_A3": 11.8}, "nearest_atom_to_that_site_now_A": 2.26, "Ni_to_that_A": 2.26, "over_the_lowest_form_eV": {"r²SCAN": 0.37}}, {"form": "H", "Ni": {"height_A": 2.23, "neighbours_A": {"Cu": [2.4, 2.41, 2.41, 2.44, 2.44, 2.44, 2.45, 2.52, 2.53, 2.55]}, "next_atom_beyond_those_A": 3.16, "Voronoi_volume_A3": 12.1, "from_the_nearest_Cu_site_A": 0.06, "Bader_charge_e": -0.09, "moment_muB": -0.0}, "emptiest_Cu_site_before_it_was_emptied": {"height_A": 3.23, "neighbours_A": {"Cu": [2.43, 2.47, 2.47, 2.53, 2.53, 2.6, 2.6, 2.6, 2.6, 2.72, 2.75, 2.75, 3.04]}, "next_atom_beyond_those_A": 3.5, "Voronoi_volume_A3": 12.1}, "nearest_atom_to_that_site_now_A": 2.27, "Ni_to_that_A": 2.41, "over_the_lowest_form_eV": {"r²SCAN": 0.39}}], "lowest_form_over_the_lowest_state_of_Ni_here_eV": {"r²SCAN": 0.79, "PBEsol": 0.87, "RPBE": 0.69}, "main_hops": [{"hop": 1, "between_forms": ["F", "F"], "atoms_that_move_A": [["Ni", 2.44]], "Ni_at_the_top": {"height_A": 0.51, "neighbours_A": {"Cu": [2.36, 2.4, 2.4, 2.44, 2.45, 2.58, 2.58, 2.6, 2.6]}, "next_atom_beyond_those_A": 3.35, "Voronoi_volume_A3": 13.4, "Bader_charge_e": -0.03, "moment_muB": 0.0}, "top_over_its_two_ends_eV": {"r²SCAN": [0.18, 0.18]}, "top_over_the_lowest_form_eV": {"r²SCAN": 0.53}}, {"hop": 2, "between_forms": ["E", "F"], "atoms_that_move_A": [["Cu", 2.02]], "Cu_at_the_top": {"height_A": 0.51, "neighbours_A": {"Cu": [2.37, 2.46, 2.48, 2.69, 2.74, 2.84, 2.85, 2.88, 3.02], "Ni": [2.76]}, "next_atom_beyond_those_A": 3.07, "Voronoi_volume_A3": 14.9, "Bader_charge_e": 0.14, "moment_muB": 0.0}, "top_over_its_two_ends_eV": {"r²SCAN": [0.29, 0.2]}, "top_over_the_lowest_form_eV": {"r²SCAN": 0.55}}, {"hop": 3, "between_forms": ["E", "G"], "atoms_that_move_A": [["Cu", 2.45]], "Cu_at_the_top": {"height_A": 1.34, "neighbours_A": {"Cu": [2.34, 2.37, 2.42, 2.42, 2.52, 2.66, 2.81], "Ni": [2.55]}, "next_atom_beyond_those_A": 3.01, "Voronoi_volume_A3": 14.1, "Bader_charge_e": 0.06, "moment_muB": 0.0}, "top_over_its_two_ends_eV": {"r²SCAN": [0.33, 0.22]}, "top_over_the_lowest_form_eV": {"r²SCAN": 0.59}}, {"hop": 4, "between_forms": ["one that isn't listed", "one that isn't listed"], "atoms_that_move_A": [["Ni", 3.44], ["Cu", 1.31], ["Cu", 1.04]], "Ni_at_the_top": {"height_A": 2.78, "neighbours_A": {"Cu": [2.43, 2.44, 2.44, 2.45, 2.57, 2.58, 2.8, 2.81, 2.83]}, "next_atom_beyond_those_A": 3.31, "Voronoi_volume_A3": 14.6, "Bader_charge_e": 0.02, "moment_muB": 0.0}, "top_over_the_lowest_form_eV": {"r²SCAN": 0.88}}, {"hop": 5, "between_forms": ["one that isn't listed", "one that isn't listed"], "atoms_that_move_A": [["Ni", 2.32]], "Ni_at_the_top": {"height_A": 0.68, "neighbours_A": {"Cu": [2.29, 2.39, 2.41, 2.42, 2.6, 2.65, 2.74, 2.76]}, "next_atom_beyond_those_A": 3.11, "Voronoi_volume_A3": 14.3, "Bader_charge_e": 0.02, "moment_muB": -0.0}, "top_over_the_lowest_form_eV": {"r²SCAN": 0.9}}, {"hop": 6, "between_forms": ["H", "D"], "atoms_that_move_A": [["Ni", 2.34]], "Ni_at_the_top": {"height_A": 2.64, "neighbours_A": {"Cu": [2.3, 2.39, 2.42, 2.43, 2.63, 2.67, 2.7, 2.71]}, "next_atom_beyond_those_A": 3.14, "Voronoi_volume_A3": 14.3, "Bader_charge_e": 0.02, "moment_muB": 0.0}, "top_over_its_two_ends_eV": {"r²SCAN": [0.59, 0.72]}, "top_over_the_lowest_form_eV": {"r²SCAN": 0.98}}], "lowest_route_along_[1-10]": {"hops_in_a_repeat": 5, "repeat_A": {"[1-10]": 2.53, "[11-2]": 0.0}, "highest_hop": 3, "migration_barrier_eV": {"r²SCAN": 0.59, "PBEsol": 0.62, "RPBE": 0.51}}, "lowest_route_along_[11-2]": {"highest_hop": 6, "migration_barrier_eV": {"r²SCAN": 0.98, "PBEsol": 0.97, "RPBE": 0.85}}}, {"defect": "Ni as an interstitial, or on a site beside an interstitial Cu atom", "searched": {"PET-MAD": {"starts": 278, "forms": 128, "paths": 826}, "r²SCAN": {"forms": 39, "paths": 13, "further_tops_looked_at": 10}}, "forms": [{"form": "A", "Ni": {"height_A": 3.67, "neighbours_A": {"Cu": [2.34, 2.42, 2.43, 2.45, 2.45, 2.45, 2.47, 2.51, 2.52, 2.56, 2.58, 2.73]}, "next_atom_beyond_those_A": 3.4, "Voronoi_volume_A3": 10.9, "from_the_nearest_Cu_site_A": 0.27, "Bader_charge_e": -0.08, "moment_muB": 0.0}, "Cu_atom_farthest_off_a_site": {"height_A": 0.04, "neighbours_A": {"Cu": [2.16, 2.24, 2.31, 2.38, 2.39, 2.45, 2.47, 2.58, 2.64]}, "next_atom_beyond_those_A": 3.07, "Voronoi_volume_A3": 10.9, "from_the_nearest_Cu_site_A": 1.25}, "Ni_to_that_A": 4.58, "host_atoms_well_off_their_sites": 2, "over_the_lowest_form_eV": {"r²SCAN": 0.0}}, {"form": "B", "Ni": {"height_A": 2.89, "neighbours_A": {"Cu": [2.4, 2.42, 2.46, 2.48, 2.5, 2.51, 2.52, 2.52, 2.52, 2.53, 2.57, 2.59]}, "next_atom_beyond_those_A": 3.47, "Voronoi_volume_A3": 11.1, "from_the_nearest_Cu_site_A": 0.16, "Bader_charge_e": -0.08, "moment_muB": -0.0}, "Cu_atom_farthest_off_a_site": {"height_A": 0.04, "neighbours_A": {"Cu": [2.16, 2.24, 2.31, 2.38, 2.4, 2.45, 2.47, 2.58, 2.64]}, "next_atom_beyond_those_A": 3.05, "Voronoi_volume_A3": 10.9, "from_the_nearest_Cu_site_A": 1.24}, "Ni_to_that_A": 3.97, "host_atoms_well_off_their_sites": 2, "over_the_lowest_form_eV": {"r²SCAN": 0.01}}, {"form": "C", "Ni": {"height_A": 2.37, "neighbours_A": {"Cu": [2.42, 2.43, 2.43, 2.43, 2.44, 2.45, 2.45, 2.46, 2.5, 2.51, 2.54]}, "next_atom_beyond_those_A": 3.36, "Voronoi_volume_A3": 11.1, "from_the_nearest_Cu_site_A": 0.03, "Bader_charge_e": -0.09, "moment_muB": 0.0}, "Cu_atom_farthest_off_a_site": {"height_A": 0.04, "neighbours_A": {"Cu": [2.16, 2.24, 2.3, 2.39, 2.4, 2.45, 2.47, 2.57, 2.65]}, "next_atom_beyond_those_A": 3.05, "Voronoi_volume_A3": 10.9, "from_the_nearest_Cu_site_A": 1.24}, "Ni_to_that_A": 3.98, "host_atoms_well_off_their_sites": 2, "over_the_lowest_form_eV": {"r²SCAN": 0.02}}, {"form": "D", "Ni": {"height_A": 1.93, "neighbours_A": {"Cu": [2.15, 2.28, 2.33, 2.38, 2.4, 2.44, 2.5, 2.59, 2.7]}, "next_atom_beyond_those_A": 2.82, "Voronoi_volume_A3": 10.9, "from_the_nearest_Cu_site_A": 0.89, "Bader_charge_e": -0.14, "moment_muB": 0.0}, "Cu_atom_farthest_off_a_site": {"height_A": 0.03, "neighbours_A": {"Ni": [2.15], "Cu": [2.23, 2.31, 2.38, 2.39, 2.43, 2.47, 2.57, 2.62]}, "next_atom_beyond_those_A": 3.08, "Voronoi_volume_A3": 10.8, "from_the_nearest_Cu_site_A": 1.26}, "Ni_to_that_A": 2.15, "host_atoms_well_off_their_sites": 1, "over_the_lowest_form_eV": {"r²SCAN": 0.09}}, {"form": "E", "Ni": {"height_A": 2.94, "neighbours_A": {"Cu": [2.38, 2.41, 2.46, 2.47, 2.48, 2.48, 2.49, 2.51, 2.52, 2.58, 2.59]}, "next_atom_beyond_those_A": 3.44, "Voronoi_volume_A3": 11.4, "from_the_nearest_Cu_site_A": 0.17, "Bader_charge_e": -0.08, "moment_muB": 0.0}, "Cu_atom_farthest_off_a_site": {"height_A": 0.14, "neighbours_A": {"Cu": [2.16, 2.23, 2.31, 2.35, 2.36, 2.44, 2.45, 2.61, 2.63]}, "next_atom_beyond_those_A": 3.08, "Voronoi_volume_A3": 10.8, "from_the_nearest_Cu_site_A": 1.21}, "Ni_to_that_A": 3.69, "host_atoms_well_off_their_sites": 2, "over_the_lowest_form_eV": {"r²SCAN": 0.18}}], "lowest_form_over_the_lowest_state_of_Ni_here_eV": {"r²SCAN": 1.16, "PBEsol": 1.22, "RPBE": 1.02}, "main_hops": [{"hop": 1, "between_forms": ["D", "D"], "atoms_that_move_A": [["Ni", 2.19], ["Cu", 1.42], ["Cu", 1.42]], "Ni_at_the_top": {"height_A": 1.9, "neighbours_A": {"Cu": [2.23, 2.24, 2.24, 2.25, 2.42, 2.42, 2.46]}, "next_atom_beyond_those_A": 2.74, "Voronoi_volume_A3": 11.3, "Bader_charge_e": -0.13, "moment_muB": 0.0}, "top_over_its_two_ends_eV": {"r²SCAN": [0.3, 0.3]}, "top_over_the_lowest_form_eV": {"r²SCAN": 0.38}}, {"hop": 2, "between_forms": ["one that isn't listed", "one that isn't listed"], "atoms_that_move_A": [["Cu", 2.53], ["Ni", 2.23], ["Cu", 2.22], ["Cu", 1.07], ["Cu", 0.84]], "Ni_at_the_top": {"height_A": 2.03, "neighbours_A": {"Cu": [2.21, 2.23, 2.33, 2.35, 2.36, 2.5, 2.52, 2.52, 2.67]}, "next_atom_beyond_those_A": 2.86, "Voronoi_volume_A3": 10.9, "Bader_charge_e": -0.13, "moment_muB": 0.0}, "top_over_the_lowest_form_eV": {"r²SCAN": 1.49}}, {"hop": 3, "between_forms": ["E", "C"], "atoms_that_move_A": [["Cu", 2.5], ["Ni", 2.46], ["Cu", 2.27], ["Cu", 1.69], ["Cu", 1.11], ["Cu", 0.91]], "Ni_at_the_top": {"height_A": 2.21, "neighbours_A": {"Cu": [2.21, 2.22, 2.24, 2.31, 2.32, 2.33, 2.52, 2.55, 2.62]}, "next_atom_beyond_those_A": 2.95, "Voronoi_volume_A3": 10.5, "Bader_charge_e": -0.14, "moment_muB": 0.0}, "top_over_its_two_ends_eV": {"r²SCAN": [1.36, 1.53]}, "top_over_the_lowest_form_eV": {"r²SCAN": 1.54}}], "lowest_route_along_[1-10]": {"hops_in_a_repeat": 2, "repeat_A": {"[1-10]": 2.53, "[11-2]": 0.0}, "highest_hop": 1, "migration_barrier_eV": {"r²SCAN": 0.38, "PBEsol": 0.39, "RPBE": 0.33}}, "lowest_route_along_[11-2]": {"hops_in_a_repeat": 21, "repeat_A": {"[1-10]": 2.53, "[11-2]": 13.14}, "highest_hop": 3, "migration_barrier_eV": {"r²SCAN": 1.54, "PBEsol": 1.62, "RPBE": 1.34}}}], "result": {"in the perfect crystal": {"carried_in_r²SCAN_by": "Ni in place of Cu, with one Cu vacancy", "activation_energy_eV": {"r²SCAN": 2.28, "PBEsol": 2.38, "RPBE": 1.98}}, "along [1-10]": {"carried_in_r²SCAN_by": "Ni in place of Cu, with one Cu vacancy", "activation_energy_eV": {"r²SCAN": 1.38, "PBEsol": 1.49, "RPBE": 1.2}}, "along [11-2]": {"carried_in_r²SCAN_by": "Ni in place of Cu, with one Cu vacancy", "activation_energy_eV": {"r²SCAN": 1.76, "PBEsol": 1.84, "RPBE": 1.54}}, "segregation_energy_eV_negative_if_bound": {"r²SCAN": -0.01, "PBEsol": -0.01, "RPBE": -0.01}, "easiest_top_over_the_lowest_state_in_the_perfect_crystal_eV": {"r²SCAN": 1.37, "PBEsol": 1.48, "RPBE": 1.19}, "easiest_direction_less_the_perfect_crystal_eV": {"r²SCAN": -0.9, "PBEsol": -0.89, "RPBE": -0.78}, "agreement": "The methods agree on the sign. In r²SCAN, PBEsol and RPBE the activation energy is lower along the boundary. They span 0.12 eV, or 13% of the largest.", "with_the_segregation_energy_counted": {"about": "That difference plus the segregation energy is the change in the activation energy of the flux of Ni, while it's dilute and in equilibrium with the perfect crystal. A strongly bound one soon fills its sites, and then gains less.", "easiest_direction_less_the_perfect_crystal_eV": {"r²SCAN": -0.91, "PBEsol": -0.9, "RPBE": -0.79}, "agreement": "The methods agree on the sign. In r²SCAN, PBEsol and RPBE that flux has a lower activation energy along the boundary. They span 0.12 eV, or 13% of the largest."}, "log10_rates": {"about": "The common logarithm of (kT/h) exp(−E/kT), per second, with that activation energy as E. The prefactor is assumed, and entropies and correlation are left out, so it may be off by a few powers of ten.", "at_100_C": {"easiest direction": {"r²SCAN": -5.7, "PBEsol": -7.2, "RPBE": -3.3, "spread": 3.9}, "perfect crystal": {"r²SCAN": -17.9, "PBEsol": -19.3, "RPBE": -13.9, "spread": 5.4}}, "at_400_C": {"easiest direction": {"r²SCAN": 2.8, "PBEsol": 2.0, "RPBE": 4.2, "spread": 2.2}, "perfect crystal": {"r²SCAN": -3.9, "PBEsol": -4.7, "RPBE": -1.7, "spread": 3.0}}}}, "structures": {"of": "Ni in place of Cu, with one Cu vacancy, at the boundary, relaxed in r²SCAN", "cell_A": [[7.5851, 0.0, 0.0], [0.0, 13.1378, 0.0], [0.0, 6.1468, 25.0538]], "boundary_at_z_A": 12.53, "symbols": "Cu Cu Cu Cu Cu Cu Cu Cu Cu Cu Cu Cu Cu Cu Cu Cu Cu Cu Cu Cu Cu Cu Cu Cu Cu Cu Cu Cu Cu Cu Cu Cu Cu Cu Cu Cu Cu Cu Cu Cu Cu Cu Cu Cu Cu Cu Cu Cu Cu Cu Cu Cu Cu Cu Cu Cu Cu Cu Cu Cu Cu Cu Cu Cu Cu Cu Cu Cu Cu Cu Cu Cu Cu Cu Cu Cu Cu Cu Cu Cu Cu Cu Cu Cu Cu Cu Cu Cu Cu Cu Cu Cu Cu Cu Cu Cu Cu Cu Cu Cu Cu Cu Cu Cu Cu Cu Cu Cu Cu Cu Cu Cu Cu Cu Cu Cu Cu Cu Cu Cu Cu Cu Cu Cu Cu Cu Cu Cu Cu Cu Cu Cu Cu Cu Cu Cu Cu Cu Cu Cu Cu Cu Cu Cu Cu Cu Cu Cu Cu Cu Cu Cu Cu Cu Cu Cu Cu Cu Cu Cu Cu Cu Cu Cu Cu Cu Cu Cu Cu Cu Cu Cu Cu Cu Cu Cu Cu Cu Cu Cu Cu Cu Cu Cu Cu Cu Cu Cu Cu Cu Cu Cu Cu Cu Cu Cu Cu Cu Cu Cu Cu Cu Cu Cu Cu Cu Cu Cu Cu Cu Cu Cu Cu Cu Ni", "lowest_form_A": [[1.9, 10.55, 0.31], [0.63, 3.9, 0.61], [0.63, 8.4, 0.72], [0.63, 12.74, 0.75], [1.9, 6.12, 0.78], [1.9, 1.79, 0.84], [0.63, 15.67, 23.06], [1.9, 9.43, 23.23], [0.63, 18.06, 23.55], [0.63, 11.55, 23.76], [1.9, 13.73, 23.87], [0.63, 7.41, 23.9], [4.42, 10.55, 0.31], [3.16, 3.9, 0.61], [3.16, 8.4, 0.72], [3.16, 12.74, 0.75], [4.42, 6.12, 0.78], [4.42, 1.79, 0.84], [3.16, 15.67, 23.06], [4.42, 9.43, 23.23], [3.16, 18.06, 23.55], [3.16, 11.55, 23.76], [4.42, 13.73, 23.87], [3.16, 7.41, 23.9], [6.95, 10.55, 0.31], [5.69, 3.9, 0.61], [5.69, 8.4, 0.72], [5.69, 12.74, 0.75], [6.95, 6.12, 0.78], [6.95, 1.79, 0.84], [5.69, 15.67, 23.06], [6.95, 9.43, 23.23], [5.69, 18.06, 23.55], [5.69, 11.55, 23.76], [6.95, 13.73, 23.87], [5.69, 7.41, 23.9], [0.63, 9.88, 2.64], [1.9, 12.02, 2.75], [1.9, 7.65, 2.77], [1.9, 3.28, 2.8], [0.63, 5.43, 2.82], [0.63, 1.07, 2.84], [1.9, 9.12, 4.77], [0.64, 11.29, 4.79], [0.64, 6.91, 4.84], [1.9, 13.48, 4.86], [0.64, 2.54, 4.88], [1.9, 4.72, 4.9], [0.64, 8.38, 6.86], [1.9, 10.56, 6.86], [0.64, 12.76, 6.88], [1.9, 6.18, 6.94], [1.9, 1.81, 6.95], [0.64, 3.97, 7.0], [1.9, 12.03, 8.9], [1.91, 7.66, 8.95], [0.64, 9.82, 8.94], [0.64, 5.44, 9.01], [0.64, 14.22, 8.99], [1.9, 3.22, 9.13], [0.64, 11.3, 10.91], [0.64, 6.98, 10.97], [1.9, 13.48, 10.98], [1.92, 4.7, 11.09], [1.91, 9.19, 11.1], [0.64, 15.68, 11.4], [1.91, 11.86, 12.9], [0.63, 5.56, 12.95], [1.9, 7.72, 13.03], [1.91, 14.36, 13.22], [0.64, 9.84, 13.53], [1.9, 3.61, 13.71], [0.64, 12.77, 14.73], [1.87, 6.16, 14.91], [0.64, 15.16, 15.26], [1.91, 8.53, 15.33], [1.9, 10.92, 15.75], [1.91, 13.47, 16.72], [0.64, 6.92, 16.85], [0.64, 9.31, 17.35], [1.9, 15.88, 17.32], [0.64, 11.69, 17.89], [1.9, 5.13, 17.95], [0.64, 14.2, 18.75], [1.91, 7.64, 18.87], [0.64, 16.61, 19.38], [1.9, 10.02, 19.41], [1.9, 12.42, 19.93], [0.63, 5.85, 20.03], [1.9, 14.96, 20.82], [0.63, 8.39, 21.01], [0.63, 10.78, 21.45], [1.89, 17.29, 21.49], [0.64, 13.18, 21.89], [1.89, 6.53, 22.04], [3.16, 9.88, 2.64], [4.43, 12.02, 2.74], [4.43, 7.65, 2.77], [4.43, 3.28, 2.8], [3.16, 5.43, 2.82], [3.16, 1.07, 2.84], [4.43, 9.12, 4.77], [3.16, 11.3, 4.79], [3.16, 6.91, 4.84], [4.43, 13.48, 4.86], [3.16, 2.54, 4.88], [4.43, 4.72, 4.9], [3.17, 8.38, 6.86], [4.43, 10.56, 6.86], [3.16, 12.76, 6.88], [4.43, 6.18, 6.93], [4.43, 1.81, 6.95], [3.17, 3.97, 7.0], [4.43, 12.03, 8.9], [4.43, 7.66, 8.96], [3.17, 9.82, 8.94], [3.17, 5.44, 9.01], [3.17, 14.22, 8.99], [4.43, 3.22, 9.14], [3.17, 11.3, 10.91], [3.17, 6.96, 11.0], [4.43, 13.47, 10.97], [4.43, 4.7, 11.1], [4.44, 9.18, 11.13], [3.17, 15.66, 11.38], [4.43, 11.83, 12.9], [4.43, 7.69, 13.06], [4.44, 14.3, 13.21], [3.17, 9.82, 13.54], [4.43, 3.53, 13.61], [3.17, 12.76, 14.74], [3.2, 5.56, 13.06], [3.17, 15.16, 15.25], [4.44, 8.44, 15.31], [4.43, 10.87, 15.72], [3.2, 4.41, 15.83], [4.43, 13.47, 16.72], [3.19, 6.88, 16.79], [3.17, 9.28, 17.34], [4.43, 15.88, 17.32], [3.17, 11.67, 17.87], [4.42, 5.12, 17.98], [3.17, 14.19, 18.74], [4.43, 7.62, 18.86], [3.16, 16.6, 19.4], [4.43, 10.01, 19.41], [4.43, 12.41, 19.92], [3.16, 5.85, 20.04], [4.43, 14.96, 20.82], [3.16, 8.39, 21.01], [3.16, 10.78, 21.45], [4.42, 17.28, 21.5], [3.16, 13.18, 21.89], [4.42, 6.53, 22.04], [5.69, 9.88, 2.64], [6.96, 12.02, 2.75], [6.95, 7.65, 2.77], [6.96, 3.28, 2.8], [5.69, 5.43, 2.82], [5.69, 1.07, 2.84], [6.96, 9.12, 4.77], [5.69, 11.29, 4.79], [5.69, 6.91, 4.84], [6.96, 13.48, 4.86], [5.69, 2.54, 4.88], [6.96, 4.72, 4.9], [5.69, 8.38, 6.86], [6.96, 10.56, 6.86], [5.7, 12.76, 6.88], [6.96, 6.18, 6.94], [6.96, 1.81, 6.95], [5.69, 3.97, 7.0], [6.96, 12.03, 8.9], [6.96, 7.66, 8.95], [5.69, 9.82, 8.94], [5.69, 5.44, 9.01], [5.7, 14.22, 8.99], [6.96, 3.22, 9.13], [5.7, 11.3, 10.91], [5.7, 6.96, 11.0], [6.96, 13.48, 10.98], [6.95, 4.7, 11.08], [6.97, 9.19, 11.1], [5.7, 15.66, 11.39], [6.96, 11.85, 12.9], [5.65, 5.56, 13.05], [6.95, 7.72, 13.03], [6.96, 14.36, 13.22], [5.69, 9.82, 13.54], [6.96, 3.61, 13.71], [5.7, 12.76, 14.74], [6.97, 6.16, 14.91], [5.69, 15.16, 15.25], [6.96, 8.53, 15.33], [6.96, 10.92, 15.75], [5.65, 4.41, 15.83], [6.96, 13.47, 16.72], [5.67, 6.88, 16.79], [5.69, 9.28, 17.34], [6.95, 15.88, 17.32], [5.69, 11.67, 17.87], [6.95, 5.13, 17.95], [5.69, 14.19, 18.74], [6.95, 7.64, 18.87], [5.69, 16.6, 19.39], [6.95, 10.02, 19.41], [6.96, 12.42, 19.93], [5.69, 5.85, 20.04], [6.96, 14.96, 20.82], [5.69, 8.39, 21.01], [5.69, 10.78, 21.45], [6.96, 17.29, 21.49], [5.69, 13.18, 21.89], [6.95, 6.53, 22.04], [0.63, 4.35, 15.9]], "top_of_the_easiest_route_A": [[1.9, 10.55, 0.31], [0.63, 3.9, 0.61], [0.63, 8.4, 0.72], [0.63, 12.74, 0.75], [1.9, 6.12, 0.78], [1.9, 1.79, 0.84], [0.63, 15.67, 23.06], [1.9, 9.43, 23.23], [0.63, 18.06, 23.55], [0.63, 11.55, 23.76], [1.9, 13.73, 23.87], [0.63, 7.41, 23.9], [4.42, 10.55, 0.31], [3.16, 3.9, 0.61], [3.16, 8.4, 0.72], [3.16, 12.74, 0.75], [4.42, 6.12, 0.78], [4.42, 1.79, 0.84], [3.16, 15.67, 23.06], [4.42, 9.43, 23.23], [3.16, 18.06, 23.55], [3.16, 11.55, 23.76], [4.42, 13.73, 23.87], [3.16, 7.41, 23.9], [6.95, 10.55, 0.31], [5.69, 3.9, 0.61], [5.69, 8.4, 0.72], [5.69, 12.74, 0.75], [6.95, 6.12, 0.78], [6.95, 1.79, 0.84], [5.69, 15.67, 23.06], [6.95, 9.43, 23.23], [5.69, 18.06, 23.55], [5.69, 11.55, 23.76], [6.95, 13.73, 23.87], [5.69, 7.41, 23.9], [0.63, 9.9, 2.62], [1.9, 12.03, 2.75], [1.9, 7.67, 2.76], [1.9, 3.29, 2.8], [0.63, 5.44, 2.81], [0.63, 1.08, 2.85], [1.9, 9.16, 4.75], [0.63, 11.32, 4.8], [0.63, 6.94, 4.82], [1.89, 13.5, 4.87], [0.62, 2.56, 4.89], [1.89, 4.74, 4.89], [0.63, 8.42, 6.83], [1.89, 10.61, 6.85], [0.64, 12.79, 6.91], [1.89, 6.22, 6.9], [1.88, 1.84, 6.95], [0.62, 4.0, 6.98], [1.92, 12.1, 8.95], [1.89, 7.7, 8.91], [0.64, 9.87, 8.91], [0.62, 5.49, 8.95], [0.65, 14.25, 9.06], [1.89, 3.27, 9.1], [0.64, 11.34, 10.87], [0.63, 7.01, 10.94], [3.4, 13.48, 11.19], [1.89, 4.77, 11.0], [1.87, 9.18, 11.08], [0.66, 15.7, 11.39], [1.92, 11.94, 12.78], [0.64, 5.57, 12.92], [1.9, 7.74, 13.02], [0.66, 9.9, 13.54], [1.89, 3.58, 13.66], [0.68, 12.76, 14.67], [1.91, 6.13, 14.88], [0.68, 15.13, 15.22], [1.92, 8.54, 15.32], [1.92, 10.92, 15.76], [0.64, 4.33, 15.91], [1.92, 13.44, 16.68], [0.64, 6.9, 16.84], [0.65, 9.3, 17.35], [1.91, 15.83, 17.32], [0.65, 11.67, 17.89], [1.9, 5.12, 17.98], [0.65, 14.16, 18.74], [1.9, 7.63, 18.88], [0.64, 16.58, 19.39], [1.9, 10.01, 19.42], [1.9, 12.4, 19.94], [0.64, 5.84, 20.04], [1.9, 14.95, 20.81], [0.64, 8.39, 21.02], [0.64, 10.78, 21.45], [1.9, 17.28, 21.49], [0.64, 13.18, 21.9], [1.9, 6.53, 22.04], [3.16, 9.9, 2.62], [4.42, 12.04, 2.75], [4.42, 7.67, 2.76], [4.42, 3.29, 2.8], [3.16, 5.44, 2.81], [3.16, 1.08, 2.85], [4.42, 9.16, 4.75], [3.16, 11.32, 4.8], [3.16, 6.94, 4.82], [4.42, 13.5, 4.87], [3.16, 2.56, 4.89], [4.42, 4.74, 4.89], [3.16, 8.42, 6.82], [4.42, 10.61, 6.86], [3.16, 12.8, 6.9], [4.42, 6.22, 6.9], [4.43, 1.84, 6.96], [3.16, 4.0, 6.97], [4.39, 12.1, 8.95], [4.43, 7.7, 8.91], [3.16, 9.84, 8.89], [3.16, 5.49, 8.95], [3.14, 14.29, 8.97], [4.42, 3.26, 9.1], [3.16, 11.17, 10.89], [3.17, 7.01, 10.94], [4.45, 4.78, 11.0], [4.46, 9.18, 11.08], [3.16, 15.86, 11.49], [4.44, 11.88, 12.83], [3.17, 5.55, 12.91], [4.43, 7.74, 13.02], [4.5, 14.36, 13.15], [3.17, 9.88, 13.53], [4.44, 3.61, 13.69], [3.18, 12.76, 14.67], [4.43, 6.13, 14.88], [3.17, 15.13, 15.2], [4.44, 8.53, 15.32], [4.44, 10.92, 15.76], [3.17, 4.32, 15.9], [4.44, 13.44, 16.68], [3.17, 6.9, 16.84], [3.17, 9.3, 17.36], [4.43, 15.83, 17.32], [3.18, 11.67, 17.9], [4.43, 5.12, 17.98], [3.17, 14.16, 18.74], [4.43, 7.63, 18.88], [3.17, 16.58, 19.39], [4.43, 10.01, 19.42], [4.43, 12.4, 19.94], [3.16, 5.84, 20.04], [4.43, 14.95, 20.81], [3.16, 8.39, 21.02], [3.16, 10.78, 21.45], [4.43, 17.28, 21.49], [3.17, 13.18, 21.9], [4.42, 6.53, 22.04], [5.69, 9.9, 2.62], [6.95, 12.04, 2.75], [6.95, 7.67, 2.76], [6.95, 3.29, 2.8], [5.69, 5.44, 2.81], [5.69, 1.08, 2.85], [6.95, 9.16, 4.75], [5.69, 11.32, 4.8], [5.69, 6.94, 4.82], [6.95, 13.5, 4.88], [5.69, 2.56, 4.89], [6.95, 4.74, 4.89], [5.69, 8.43, 6.83], [6.95, 10.6, 6.85], [5.68, 12.79, 6.91], [6.95, 6.22, 6.9], [6.94, 1.82, 6.99], [5.69, 4.0, 6.98], [6.95, 12.09, 8.9], [6.96, 7.73, 8.91], [5.68, 9.88, 8.92], [5.7, 5.49, 8.95], [5.64, 14.24, 9.1], [6.95, 3.23, 9.11], [5.68, 11.37, 10.87], [5.71, 7.01, 10.94], [6.98, 13.52, 11.0], [6.96, 4.73, 11.01], [6.95, 9.25, 11.1], [5.69, 15.7, 11.37], [6.97, 11.87, 12.85], [5.7, 5.57, 12.91], [6.96, 7.76, 13.01], [7.02, 14.38, 13.21], [5.7, 9.88, 13.56], [6.96, 3.61, 13.69], [5.71, 12.75, 14.69], [6.96, 6.14, 14.88], [5.71, 15.14, 15.23], [6.97, 8.54, 15.32], [6.98, 10.92, 15.76], [5.7, 4.33, 15.91], [6.98, 13.44, 16.68], [5.7, 6.91, 16.83], [5.7, 9.3, 17.35], [6.97, 15.83, 17.32], [5.7, 11.68, 17.89], [6.96, 5.12, 17.98], [5.7, 14.16, 18.73], [6.96, 7.63, 18.88], [5.7, 16.58, 19.38], [6.96, 10.01, 19.42], [6.96, 12.41, 19.94], [5.69, 5.84, 20.04], [6.96, 14.95, 20.81], [5.69, 8.39, 21.02], [5.69, 10.78, 21.45], [6.96, 17.28, 21.49], [5.7, 13.18, 21.9], [6.95, 6.53, 22.04], [1.96, 14.34, 13.11]]}, "notes_on_the_results": {"doubts": ["For Ni in place of Cu, with one Cu vacancy, at the boundary: the host can rebuild around it into a structure that is 1.47 eV lower in r²SCAN, at the relaxations' settings. That was set aside, so its forms here are only metastable, and a route through rebuilt ones might have a lower top.", "For Ni as an interstitial, or on a site beside an interstitial Cu atom, at the boundary: the host can rebuild around it into a structure that is 1.50 eV lower in r²SCAN, at the relaxations' settings. That was set aside, so its forms here are only metastable, and a route through rebuilt ones might have a lower top.", "For Ni as an interstitial, or on a site beside an interstitial Cu atom, at the boundary: its highest hop along [11-2] moves 6 atoms at once, by 10.9 Å in all, in a cell only 7.6 Å wide, so its barrier may depend on that width."]}, "run_times": ["search for forms and paths on the learned potential PET-MAD, 27 runs (107 to 217 atoms): 1 to 5,309 s each on 8 vCPUs (AMD EPYC, AMD EPYC 9755).", "search for forms and paths on the learned potential PET-MAD, 2 runs (215 to 217 atoms): 7,322 to 21,366 s each on 16 vCPUs (AMD EPYC 9755).", "force constants on the learned potential PET-MAD, from which DFT's optimiser starts, 93 runs (215 to 217 atoms): 70 to 406 s each on 8 vCPUs (AMD EPYC 9755).", "r²SCAN relaxations of forms, paths and saddles in the DFT code, 99 runs (215 to 217 atoms): 20 to 208 s each on one H100.", "r²SCAN single point, with a search for lower electronic states, in the DFT code, 25 runs (215 to 217 atoms): 47 to 144 s each on one H100.", "PBEsol stresses of the perfect crystal, for its lattice, in the DFT code (1 atoms): 4 s on 16 vCPUs (AMD EPYC).", "PBEsol single point, with a search for lower electronic states, in the DFT code, 12 runs (215 to 217 atoms): 31 to 42 s each on one H100.", "RPBE stresses of the perfect crystal, for its lattice, in the DFT code (1 atoms): 5 s on 16 vCPUs (AMD EPYC).", "RPBE single point, with a search for lower electronic states, in the DFT code, 12 runs (215 to 217 atoms): 33 to 56 s each on one H100.", "PBEsol single point, with a search for lower electronic states, in the DFT code, 5 runs (107 to 216 atoms): 20 to 28 s each on one H200.", "RPBE single point, with a search for lower electronic states, in the DFT code, 5 runs (107 to 216 atoms): 22 to 29 s each on one H200.", "r²SCAN relaxations of forms, paths and saddles in the DFT code, 8 runs (107 to 108 atoms): 525 to 1,811 s each on 8 vCPUs (AMD EPYC, Intel Xeon).", "r²SCAN single point, with a search for lower electronic states, in the DFT code, 5 runs (107 to 108 atoms): 26 to 34 s each on one H200.", "r²SCAN single point, with a search for lower electronic states, in the DFT code (108 atoms): 338 s on 16 vCPUs (AMD EPYC).", "PBEsol single point, with a search for lower electronic states, in the DFT code (108 atoms): 311 s on 8 vCPUs (AMD EPYC).", "RPBE single point, with a search for lower electronic states, in the DFT code (108 atoms): 339 s on 8 vCPUs (AMD EPYC)."]}